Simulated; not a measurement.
{"material": "amorphous Al₅₆Hf₄₄ oxynitride with 5% N", "family": "amorphous high-κ oxides", "design": {"base": "Al", "second": "Hf", "second_percent": 44, "third": null, "third_percent": 0, "fourth": null, "fourth_percent": 0, "nitrogen": 5}, "nominal_atomic_percent": {"Al": 20.91, "Hf": 16.43, "N": 3.13, "O": 59.53}, "method": "One cell of this glass, which learned potentials quenched from the melt and DFT then relaxed. One cell's values scatter about the glass's. Springs kept the hot anions from pairing. So fast a quench leaves more disorder than a real glass has, and the composition may really crystallise or unmix. VASP then calculated the cells in r²SCAN+rVV10 at one k-point, without spin. A cell counts as relaxed if no force is over 0.15 eV/Å. A learned potential proposes how the ions follow a strain or a field, and directions in which it slides are pinned. That can leave one cell's modulus a fifth too high. The moduli are Voigt's averages, an upper bound. Neighbours are counted within 1.32 times the cation's usual distance to its three nearest anions, and their means are over the cations. The mean bond length averages each kind of bond's median. The formation energy is from the elements' crystals and molecules, whose runs had their own cutoff and k-meshes, with no correction. The electrons' responses are plain r²SCAN's. The spectrum is of independent electrons on a finer mesh, with the empty bands raised by HSE06's shift. Tauc's line is fitted where α is 30,000 to 200,000 per cm, and no gap is given where it ends well below the cells' lowest transitions. The index is at 633 nm, from ε∞ in a finite field, with that spectrum's dispersion.", "check_against_measurements": {"summary": "Against measurements on dense films and bulk glasses of oxides and oxynitrides, this method's mean error, and its root-mean-square error in a change, were: density 1% low and 5% (45 cases); Young's modulus 18% low and 21% (29 cases); index 1% high and 3% (34 cases); dielectric constant κ 3% low and 37% (76 cases); Tauc gap 13% low and 23% (31 cases, and 1 with no value). Over amorphous materials of all sorts, they were 1% high and 2% for 50 bond lengths, and 1% high and 13% for 53 coordination numbers. No formation energy or thermal conductivity was compared.", "properties": {"density": {"bar": "met", "least_change_taken_as_resolved": "12%"}, "Young's modulus": {"bar": "missed, with an error in a change of 21% (23% among films), against a bar of 11% and 64% for predicting no change", "least_change_taken_as_resolved": "26%"}, "refractive index": {"bar": "missed, with an error in a change of 4.1% among films, against a bar of 3.5% and 19% for predicting no change", "least_change_taken_as_resolved": "7%"}, "dielectric constant κ": {"bar": "missed, with an error in a change of 37% (45% among films), against a bar of 15% and 90% for predicting no change", "least_change_taken_as_resolved": "57%"}, "Tauc gap": {"bar": "missed, with an error in a change of 23%, against a bar of 9% and 39% for predicting no change", "least_change_taken_as_resolved": "26%"}, "mean bond length": {"bar": "missed, with an error in a change of 2.7% among films, against a bar of 2% and 22% for predicting no change", "least_change_taken_as_resolved": "4%"}, "mean coordination number": {"bar": "missed, with an error in a change of 13% (15% among films), against a bar of 10% and 69% for predicting no change", "least_change_taken_as_resolved": "17%"}}}, "atoms_in_the_cell": {"Al": 21, "Hf": 17, "N": 3, "O": 61}, "density_g_per_cm3": 6.519, "youngs_modulus_gpa": 136.769, "mean_coordination": 5.211, "mean_bond_length_angstrom": 1.969, "formation_energy_ev_per_atom": -3.349, "static_dielectric_constant": 13.456, "refractive_index": 1.93, "tauc_gap_ev": 4.788, "bulk_modulus_gpa": 126.666, "shear_modulus_gpa": 51.805, "electronic_dielectric_constant": 3.627, "hse06_gap_between_levels_at_gamma_ev": 4.582, "failures": [], "structure_from_the_learned_potential": {"cubic_cell_side_angstrom": 10.564, "positions_angstrom": {"Al": [[3.569, 5.114, 4.151], [6.401, 3.91, 4.352], [10.537, 6.284, 2.92], [6.73, 5.768, 8.958], [6.746, 2.817, 1.607], [4.55, 1.291, 0.019], [7.554, 6.828, 5.422], [9.85, 4.922, 9.108], [4.351, 4.428, 0.437], [4.411, 2.128, 7.65], [8.121, 5.517, 0.957], [7.602, 0.104, 6.497], [2.489, 10.239, 6.454], [4.299, 9.793, 2.558], [2.129, 3.744, 8.797], [10.295, 10.07, 5.453], [8.482, 1.664, 4.084], [4.338, 5.273, 7.207], [4.25, 6.887, 9.848], [9.611, 9.258, 2.468], [1.187, 4.146, 1.009]], "Hf": [[4.317, 1.845, 4.368], [9.759, 1.994, 0.823], [8.885, 8.224, 8.142], [6.96, 9.281, 3.789], [5.274, 8.557, 7.423], [2.214, 7.443, 1.556], [1.773, 0.099, 1.734], [1.408, 7.827, 8.752], [5.877, 6.466, 2.366], [0.057, 5.505, 6.441], [2.323, 7.57, 5.155], [1.283, 2.618, 4.007], [10.327, 2.391, 6.85], [6.692, 8.981, 0.282], [1.121, 0.412, 9.053], [7.532, 1.098, 9.214], [7.328, 3.534, 6.856]], "N": [[9.206, 4.163, 7.517], [0.625, 3.702, 5.618], [3.09, 3.435, 3.846]], "O": [[3.017, 6.679, 3.458], [9.194, 5.521, 2.258], [9.015, 9.65, 6.688], [0.541, 6.388, 4.575], [0.201, 7.928, 2.219], [7.259, 7.248, 3.69], [7.798, 2.461, 0.111], [5.017, 8.467, 9.82], [1.354, 9.354, 5.23], [1.726, 9.196, 0.345], [2.449, 9.551, 8.169], [6.539, 8.309, 5.806], [2.51, 6.896, 10.15], [5.102, 2.865, 0.672], [10.32, 0.223, 1.983], [3.631, 1.123, 6.295], [0.556, 2.996, 2.203], [6.305, 10.3, 7.618], [6.965, 7.419, 8.37], [3.828, 0.447, 1.383], [6.091, 0.394, 10.554], [2.65, 4.024, 10.538], [3.745, 8.836, 6.057], [5.383, 3.055, 5.698], [10.359, 3.901, 10.519], [6.756, 4.652, 1.693], [7.422, 0.428, 4.809], [0.0, 9.239, 8.824], [8.021, 9.568, 9.519], [2.351, 0.926, 3.665], [1.045, 5.045, 8.338], [5.253, 5.395, 9.842], [10.053, 6.799, 9.02], [9.633, 1.086, 9.572], [3.642, 1.386, 9.105], [5.905, 2.58, 3.205], [5.164, 10.467, 3.87], [2.76, 9.027, 2.738], [8.999, 6.916, 6.438], [1.274, 5.654, 1.844], [8.155, 5.178, 9.803], [1.335, 7.148, 6.887], [4.152, 6.86, 8.035], [7.179, 5.163, 5.377], [5.496, 8.565, 2.173], [10.07, 1.259, 4.83], [3.613, 3.786, 7.844], [1.314, 1.395, 0.278], [7.91, 9.468, 1.959], [4.157, 6.154, 1.227], [7.932, 3.031, 4.952], [5.267, 5.178, 3.73], [3.478, 5.787, 5.771], [6.076, 5.007, 7.532], [9.224, 9.258, 4.165], [0.793, 0.502, 6.869], [1.126, 2.39, 8.368], [7.155, 7.027, 0.8], [8.345, 2.072, 2.394], [8.305, 1.58, 7.212], [6.131, 2.358, 8.225]]}}, "structure_relaxed_by_dft": {"cubic_cell_side_angstrom": 10.557, "positions_angstrom": {"Al": [[3.57, 5.108, 4.14], [6.396, 3.902, 4.341], [10.52, 6.286, 2.913], [6.727, 5.776, 8.967], [6.743, 2.805, 1.602], [4.548, 1.277, 0.02], [7.531, 6.827, 5.432], [9.849, 4.927, 9.105], [4.352, 4.419, 0.448], [4.405, 2.126, 7.649], [8.112, 5.506, 0.952], [7.576, 0.108, 6.495], [2.489, 10.224, 6.436], [4.296, 9.78, 2.552], [2.13, 3.748, 8.796], [10.282, 10.066, 5.451], [8.474, 1.666, 4.081], [4.343, 5.269, 7.201], [4.239, 6.876, 9.847], [9.593, 9.254, 2.461], [1.192, 4.136, 1.017]], "Hf": [[4.317, 1.838, 4.362], [9.757, 1.995, 0.816], [8.889, 8.233, 8.132], [6.952, 9.281, 3.782], [5.246, 8.569, 7.441], [2.219, 7.428, 1.55], [1.767, 0.094, 1.743], [1.416, 7.806, 8.733], [5.868, 6.469, 2.363], [0.063, 5.502, 6.436], [2.324, 7.568, 5.133], [1.277, 2.617, 4.015], [10.317, 2.381, 6.868], [6.691, 8.965, 0.258], [1.155, 0.406, 9.053], [7.543, 1.092, 9.204], [7.318, 3.538, 6.846]], "N": [[9.216, 4.154, 7.507], [0.645, 3.691, 5.641], [3.088, 3.426, 3.814]], "O": [[3.022, 6.666, 3.442], [9.176, 5.515, 2.261], [9.0, 9.659, 6.681], [0.542, 6.379, 4.562], [0.197, 7.931, 2.218], [7.228, 7.248, 3.702], [7.794, 2.456, 0.109], [4.992, 8.466, 9.822], [1.339, 9.343, 5.223], [1.722, 9.198, 0.333], [2.475, 9.523, 8.149], [6.524, 8.306, 5.83], [2.503, 6.882, 10.142], [5.097, 2.851, 0.673], [10.307, 0.223, 1.981], [3.634, 1.122, 6.294], [0.545, 2.995, 2.208], [6.294, 10.3, 7.634], [6.955, 7.439, 8.41], [3.821, 0.44, 1.381], [6.092, 0.388, 10.549], [2.652, 4.019, 10.536], [3.744, 8.833, 6.034], [5.372, 3.054, 5.691], [10.359, 3.902, 10.51], [6.746, 4.64, 1.684], [7.404, 0.438, 4.81], [0.018, 9.233, 8.786], [8.039, 9.574, 9.515], [2.355, 0.924, 3.677], [1.051, 5.053, 8.336], [5.248, 5.389, 9.841], [10.047, 6.801, 9.02], [9.643, 1.1, 9.543], [3.633, 1.368, 9.099], [5.904, 2.563, 3.202], [5.16, 10.46, 3.862], [2.76, 9.012, 2.736], [8.982, 6.919, 6.438], [1.262, 5.653, 1.837], [8.155, 5.174, 9.791], [1.35, 7.136, 6.865], [4.141, 6.856, 8.032], [7.155, 5.161, 5.38], [5.494, 8.56, 2.163], [10.06, 1.259, 4.837], [3.613, 3.784, 7.838], [1.318, 1.399, 0.291], [7.897, 9.452, 1.945], [4.145, 6.16, 1.223], [7.926, 3.033, 4.945], [5.264, 5.161, 3.709], [3.493, 5.787, 5.758], [6.08, 5.022, 7.535], [9.199, 9.265, 4.157], [0.806, 0.497, 6.87], [1.141, 2.388, 8.372], [7.149, 7.015, 0.796], [8.341, 2.063, 2.388], [8.292, 1.584, 7.204], [6.121, 2.355, 8.221]]}}, "run_times": ["melt and quench on the learned potential PET-MAD-S 1.6 (with VASP's single points, to correct its pressure), 5 runs (99 to 102 atoms): 5,836 to 6,720 s each on 4 vCPUs (AMD EPYC).", "r²SCAN+rVV10 relaxation in VASP, 6 runs (99 to 102 atoms): 244 to 546 s each on 16 vCPUs (AMD EPYC, Intel Xeon).", "r²SCAN response to a field in VASP, 4 runs (99 to 102 atoms): 622 to 1,605 s each on 16 vCPUs (AMD EPYC, Intel Xeon).", "r²SCAN+rVV10 force constants in VASP, 4 runs (99 to 102 atoms): 482 to 753 s each on 16 vCPUs (AMD EPYC).", "r²SCAN+rVV10 elastic constants in VASP, 6 runs (99 to 102 atoms): 681 to 1,346 s each on 16 vCPUs (AMD EPYC, Intel Xeon).", "HSE06 levels in VASP, 4 runs (99 to 102 atoms): 141 to 233 s each on 16 vCPUs (AMD EPYC, Intel Xeon).", "r²SCAN optical spectrum in VASP, 4 runs (99 to 102 atoms): 379 to 750 s each on 16 vCPUs (AMD EPYC, Intel Xeon).", "melt and quench on the learned potential PET-MAD-S 1.6 (102 atoms): 3,575 s on 4 vCPUs (Intel Xeon)."]}